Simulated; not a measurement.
{"formula": "HfZr7", "space_group": "Immm", "property": "orbital make-up of the electronic states", "method": {"name": "r²SCAN, with Löwdin's projections of the states", "program": "our DFT code", "known_error": "In our tests on 61 crystals, our DFT code and VASP agreed within 0.05 eV on a centre and 1 point on a share nine times in ten, but another choice of orbitals often changes a share by 10 to 60% of itself, and typically moves a centre by 0.1 eV, or by 0.3 for an early metal's d and 0.7 for a metal's p."}, "notes": ["Our DFT code projects the states on free atoms' orbitals, made orthogonal by Löwdin's method, and our own script averages over energy, so counts and shares are approximate.", "A shell's centre is the mean energy of the middle 80% of its filled states, over all its element's atoms, and its marks are the means around their 10% and 90% points. Its count includes its share of the bonds, so a formally empty shell has one too.", "Energies are from the Fermi level, and states are counted down to −17 eV. A shell may have gaps between its marks, so its centre is a mean and needn't be a level. Weight in a distant band can pull a mark far out, and the centre too.", "Densities of states are of both spins, and are converged to about 5%, except beside narrow peaks and in dips. Those at the Fermi level are averaged over about 0.1 eV, so beside a steep edge they take in its tail.", "The rest of the states lies in shells that aren't named, such as most elements' outer s, or in no orbital, as between the atoms. Most metals' empty p shells aren't projected on, so their neighbours' counts and shares take in part of that weight.", "These states are calculated without spin–orbit coupling, which would split Hf 5d."], "structure": {"cell": {"a": 3.138, "b": 9.931, "c": 11.855}, "sites": [["Hf", "2a", 0, 0, 0], ["Zr", "2d", 0.5, 0, 0.5], ["Zr", "4j", 0.5, 0, 0.2435], ["Zr", "8l", 0, 0.2427, 0.3742]], "relaxed_in": "r²SCAN", "starting_structure": "a calculated one from the Alexandria database"}, "values": {"filled_shells": {"Hf 5d": {"electrons_per_atom": 2.8, "centre_eV": -1.5, "lower_mark_eV": -2.8, "upper_mark_eV": -0.4}, "Zr 4d": {"electrons_per_atom": 3.1, "centre_eV": -1.48, "lower_mark_eV": -2.8, "upper_mark_eV": -0.4}}, "states_at_the_fermi_level_per_eV_per_atom": 1.01, "mean_states_per_eV_per_atom_in_ranges_from_the_fermi_level": {"−1.5 to 0 eV": 1.19, "−0.3 to 0 eV": 0.77, "0 to 0.3 eV": 1.09, "0 to 1.5 eV": 1.32}, "shares_at_the_fermi_level_percent": {"Zr 4d": 75, "Hf 5d": 13, "the rest": 12}, "states_at_the_fermi_level_per_eV_per_atom_of_its_element": {"Hf 5d": 1.04, "Zr 4d": 0.86}}, "ground_state": {"method": "r²SCAN", "program": "our DFT code", "energy_above_hull_meV_per_atom": 37, "magnetic_order": "none"}, "notes_on_the_results": {"notes": ["Within 1.5 eV of the Fermi level the density of states, per eV and atom and averaged over about 0.1 eV, is highest (1.55) at the upper end of that range. Within 1.5 eV of the Fermi level it is lowest (0.72) at −0.20 eV."]}, "run_times": {"this_property": ["Our DFT code, r²SCAN single point with density of states (8 atoms, 12×12×12 k-mesh, 22×22×22 k-mesh for the density of states): 1.9 min on 16 vCPUs (AMD EPYC)."]}}